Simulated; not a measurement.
{"formula": "VRu2Ir", "space_group": "P1", "property": "relaxed structure and formation energy", "method": {"name": "r²SCAN", "program": "dft", "known_error": "On alloys and other crystals with few anions or none in our tests, it missed measured formation enthalpies by 0.05 eV per atom and volumes by 1.5% on average. Its competing phases and elements may have used any of our builds. Put on one zero, their energies agreed within 0.13 meV per atom in nine of ten, but about one magnetic run in fifty ended in another state."}, "notes": ["A learned potential took the relaxation's first steps, and DFT finished it. No distortion of lower symmetry was looked for, except any that an order of spins or orbitals brings, so the crystal may be unstable against one.", "The values with spin–orbit coupling rest on a further run, with no atom moved. All the others leave it out.", "The hull is built from a list of measured and predicted phases of these elements, in the same method. Most of those were relaxed by a learned potential and then loosely by DFT, which in a few left the potential's cell as it was.", "In our tests the cohesive energies of 22 transition metals missed by 0.4 eV per atom on average, and a compound carries its elements' errors in proportion.", "The states at the Fermi level are averaged over about 0.1 eV.", "A label such as V1 counts that element's sites, in the structure's order.", "The formation energy is relative to bcc V, hcp Ru and fcc Ir."], "structure": {"cell": {"a": 4.647, "b": 5.075, "c": 5.089, "alpha": 64.71, "beta": 89.89, "gamma": 89.85}, "sites": [["V", "1a", 0, 0, 0], ["V", "1a", 0.3463, 0.2647, 0.2656], ["Ru", "1a", 0.0117, 0.5094, 0.5032], ["Ru", "1a", 0.4985, 0.7584, 0.2608], ["Ru", "1a", 0.8539, 0.0089, 0.5052], ["Ru", "1a", 0.8545, 0.5055, 0.008], ["Ir", "1a", 0.3413, 0.7587, 0.7602], ["Ir", "1a", 0.4987, 0.2569, 0.7635]], "relaxed_in": "r²SCAN", "before_relaxation": {"source": "a calculated one from the Alexandria database", "space_group": "P1", "cell": {"a": 4.687, "b": 5.119, "c": 5.133, "alpha": 64.56, "beta": 89.92, "gamma": 89.88}, "sites": [["V", "1a", 0, 0, 0], ["V", "1a", 0.3452, 0.2643, 0.2655], ["Ru", "1a", 0.0101, 0.5089, 0.5033], ["Ru", "1a", 0.4977, 0.7585, 0.26], ["Ru", "1a", 0.8515, 0.0086, 0.505], ["Ru", "1a", 0.8522, 0.5044, 0.0083], ["Ir", "1a", 0.3399, 0.7583, 0.76], ["Ir", "1a", 0.4977, 0.2564, 0.763]]}}, "values": {"formation_energy_eV_per_atom": -0.284, "energy_above_hull_meV_per_atom": 31, "cohesive_energy_eV_per_atom": 6.38, "band_gap_eV": 0.0, "states_at_fermi_level_per_eV_per_atom": 0.73, "unenhanced_sommerfeld_coefficient_mJ_per_K2_per_mol_of_atoms": 1.72, "density_g_per_cm3": 13.63, "volume_Å3_per_atom": 13.56, "magnetic_order": "none", "formation_energy_with_spin_orbit_eV_per_atom": -0.287, "band_gap_with_spin_orbit_eV": 0.0, "states_at_fermi_level_with_spin_orbit_per_eV_per_atom": 0.74, "dimensions_of_bonding": 3, "is_polar": true, "nearest_neighbours_Å": {"V–Ru": 2.58, "V–Ir": 2.6}, "neighbours": {"V1": "8 Ru at 2.58 to 2.74 Å, 3 Ir (1 at 2.60, 1 at 2.68 and 1 at 2.69 Å) and 1 V at 2.79 Å [anticuboctahedron]", "V2": "7 Ru at 2.59 to 2.72 Å, 4 Ir (1 at 2.62, 1 at 2.67 and 2 at 2.72 Å) and 1 V at 2.79 Å [anticuboctahedron]", "Ru1": "3 V (1 at 2.59, 1 at 2.70 and 1 at 2.74 Å), 6 Ru at 2.63 to 2.73 Å and 3 Ir (2 at 2.66 and 1 at 2.76 Å) [anticuboctahedron]", "Ru2": "4 V at 2.60 to 2.70 Å, 4 Ru (1 at 2.63, 1 at 2.69 and 2 at 2.73 Å) and 4 Ir at 2.64 to 2.73 Å [anticuboctahedron]", "Ru3 and Ru4": "4 V at 2.58 to 2.72 Å, 5 Ru at 2.63 to 2.74 Å and 3 Ir at 2.64 to 2.75 Å [anticuboctahedron]", "Ir1": "3 V (1 at 2.60 and 2 at 2.72 Å), 2 Ir at 2.64 Å and 7 Ru at 2.64 to 2.75 Å [anticuboctahedron]", "Ir2": "4 V at 2.62 to 2.69 Å, 2 Ir at 2.64 Å and 6 Ru at 2.66 to 2.76 Å [anticuboctahedron]"}, "lowest_mixture_of_other_formulas": [{"formula": "VRuIr2", "space_group": "Amm2", "share_of_atoms": 0.5, "formation_energy_eV_per_atom": -0.437, "structure_is_from": "OQMD"}, {"formula": "V3Ru5", "space_group": "Pbam", "share_of_atoms": 0.333, "formation_energy_eV_per_atom": -0.29, "structure_is_by_analogy": true}, {"formula": "Ru", "share_of_atoms": 0.167}], "energy_above_that_mixture_meV_per_atom": 31}, "notes_on_the_results": {"notes": ["Another structure of this formula, one from OQMD in space group P1 too but with its atoms arranged differently, lies 25 meV per atom below the crystal. That structure has a formation energy of −0.309 eV per atom and 13.5 Å³ per atom, and is listed with 8 atoms in its primitive cell. On its own mesh of k-points, that structure's gap is zero in r²SCAN.", "No lower state came from starting with parallel or opposed spins."]}, "run_times": {"relaxation_and_ground_state": ["The learned potential PET-OMat, first guess at the structure, which DFT may not use (8 atoms): 10 s on 4 vCPUs (Intel Xeon).", "r²SCAN single point, 5 runs (8 atoms): from 33 s (336 k-points, light settings) to 56 s (96 k-points, spin-polarised) on 4 vCPUs (Intel Xeon), summing to 3.7 min.", "r²SCAN single point, 9 runs: from 27 s (8 atoms, 336 k-points, spin-polarised, light settings) to 86 s (16 atoms, 168 k-points, spin-polarised, light settings) on 16 vCPUs (Intel Xeon), summing to 7.1 min.", "r²SCAN relaxation, 2 runs (8 atoms): 38 s (392 k-points, 6 steps) and 49 s (810 k-points, 4 steps) on 16 vCPUs (Intel Xeon).", "r²SCAN single point with band energies (8 atoms, 392 k-points, bands at 958 k-points): 41 s on 16 vCPUs (Intel Xeon).", "r²SCAN single point with density of states (8 atoms, 192 k-points, 1,536-point k-mesh for the density of states): 24 s on 16 vCPUs (Intel Xeon).", "r²SCAN+SOC single point with density of states (8 atoms, 192 k-points, 1,536-point k-mesh for the density of states): 2.7 min on 16 vCPUs (Intel Xeon).", "Together these used 3.5 vCPU-hours."]}}